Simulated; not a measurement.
{"defect": "interstitial O", "place": "1.9 Å from the electrode's outer plane at interface 2", "stack": "monoclinic HfO₂(010) between Pt(111) electrodes", "series": ["Interstitial O, in a stack of monoclinic HfO₂(010) between Pt(111) electrodes, by its depth", "Interstitial O at the interface, for monoclinic HfO₂ between electrodes, by the electrode", "Interstitials at interface 2, in a stack of monoclinic HfO₂(010) between Pt(111) electrodes, by the element"], "model": "The clean cell has 248 atoms and an area of 107 Å², with sides of 11.0 and 10.2 Å. It repeats the electrode and the oxide with no vacuum, so it's a shorted capacitor with two interfaces, whose outer planes of metal are 21.2 Å apart. The electrode is 5 atomic planes of fcc Pt(111). It's strained by +2.0% and −2.7% in the plane, to fit the oxide, which has r²SCAN's lattice. The oxide has its exact formula, with no further oxygen for the electrode. From interface 1 to 2, its planes of 8 cations have 8, 16, 16, 16, 16, 16, 16 and 8 O atoms before, between and after them. The learned potential PET-MAD annealed its faces from 2200 K, with springs that kept the electrode whole and the layers from mixing. r²SCAN took the lowest of 3 such stacks, tried 28 local disturbances on it (none of the last round lowered it by over 0.06 eV), and relaxed its atoms and period. It is one model, and a real interface has many structures.", "method": "Plane-wave PAW DFT, with waves that fade out about a cutoff of 510 eV and end at 561, a shifted 2×2×1 k-mesh and 0.2 eV of Gaussian smearing, extrapolated to none. The meta-GGA r²SCAN relaxed all the atoms. The screened hybrid HSE06, the meta-GGA LAK and the GGA PBEsol are single points on its structures. Each functional's last run had a search for lower electronic states, and a free spin unless a note says otherwise. A hybrid gives the oxide the widest gap of these, and is the least suited to the metal. The learned potential PET-MAD tried it in 14 voids of this region, and relaxed 29 more starts around the best. r²SCAN relaxed 3 of the resulting forms. Before r²SCAN's lowest form was chosen, another learned potential relaxed 64 distortions of the best so far, which gave no new form to try. The lattice is the clean stack's. Every formation energy includes r²SCAN's step to a 4×4×1 mesh, which is +0.03 eV. The oxide's band edges are its bulk's in the same functional, lined up by the potential at its inner atoms. The cell is neutral, so any charge on the defect comes from the electrodes, whose Fermi level sets it. Every value is for this cell's 9.4 × 10¹³ defects per cm², with no correction to a lone defect. Inside the oxide that density favours smaller charges, lowers a positive defect's levels and raises a negative one's. No value has vibrations or temperature.", "known_errors": "Against 10 measured barriers for electrons, in stacks with stoichiometric interfaces, HSE06 was 1.34 eV off on average (42% of their size), mostly too low. That failed our check, as it did no better between like cases than predicting no change. Against 8 measured barriers for electrons, in stacks with oxidised interfaces, HSE06 was 0.80 eV off on average (25% of their size), mostly too low. That failed our check, as it did no better between like cases than predicting no change. A defect's shift of the barrier had the measured sign in 9 of 9 cases in HSE06, as a median over sites, though 7 of those medians were under 0.1 eV. No formation energy or size of a shift was checked. Where this model's barriers differ from a real gate's, a defect inside the oxide can take another charge there, and its energy differs by about its charge times that. In r²SCAN, doubling the cell's area (at one k-point) lowered the formation energies of charged defects inside the oxide by 0.07 to 0.21 eV in HfO₂ (four cases, averaging 3.5% of their mean size) and by 0.4 to 0.5 eV in SiO₂ (three, 23%). It moved two in amorphous Al₂O₃ by −0.1 and +0.7 eV, the second of which had rebuilt the small cell's glass, and two at an interface by up to 0.06 eV. A harder search, from other random starts, agreed within 0.02 eV in 22 of 23 sampled cases, and lowered one O vacancy in a glass by 1.4 eV (23%). Both used only PET-MAD. Further starts from another learned potential lowered 5 of 50 cases by over 0.1 eV, by a median of 0.4 eV (19%) and up to 4.8, and the method says whether this case had those. No search annealed, so a lower form can still be missed, above all in a glass.", "notes": ["With a free spin HSE06 makes a false magnet of this electrode (0.34 μB on its average atom), so its values here have no spin.", "With a free spin LAK makes a false magnet of this electrode (0.29 μB on its average atom), so its values here have no spin."], "conventions": "A formation energy exchanges atoms with O₂ molecules. Edges and peaks count from the Fermi level, and the near atoms' places from the defect, with z rising through the oxide from interface 1 to 2. The barrier runs from the Fermi level to the oxide's conduction edge. The bands' shift fades towards a far electrode because the two are shorted. The barrier's shift follows that of the bands back to the nearer interface, and a positive one raises the electrode's effective work function. A peak is one in the density of Kohn–Sham states on the oxide's atoms near the defect, between −5 and +2.8 eV, and isn't a charge transition level. An orbital of both spins that lay wholly on those atoms would count as two states.", "formation_energy_eV": {"HSE06": -2.4, "LAK": -2.49, "r²SCAN": -2.73, "PBEsol": -2.73}, "electron_barrier_of_the_clean_interface_eV": {"HSE06": 2.59, "LAK": 2.23, "r²SCAN": 2.11, "PBEsol": 1.79}, "shift_of_that_barrier_eV": {"HSE06": 0.23, "LAK": 0.2, "r²SCAN": 0.2, "PBEsol": 0.18}, "agreement_of_the_functionals": {"formation_energy": "the same sign in all, with a spread of 0.33 eV, or 13% of its mean size", "shift_of_the_barrier": "the same sign in all, with a spread of 0.05 eV, or 25% of its mean size"}, "relaxed_structure": {"r²SCAN": {"bonds_angstrom": {"O249": {"Pt8": 2.01, "Hf238": 2.04, "Hf236": 2.1}}, "new_bonds_between_host_atoms_angstrom": {"O220–Hf237": 2.67}, "largest_move_of_a_host_atom_angstrom": {"within 5 Å": 0.33, "beyond": 0.08}, "near_atoms_angstrom": {"O249": [0.0, 0.0, 0.0], "Pt8": [-0.13, 0.09, 2.0], "Hf238": [1.86, -0.42, -0.73], "Hf236": [-1.49, -0.9, -1.18], "O226": [0.32, -0.43, -2.32], "O247": [1.18, -2.36, -0.25], "O245": [-1.0, 2.49, -0.04], "O243": [-2.77, 0.26, -0.02], "O244": [-1.49, -2.64, -0.11], "Pt12": [2.57, 0.13, 1.94], "Pt11": [1.06, -2.38, 1.91], "O224": [-2.02, 0.85, -2.39], "O230": [2.79, 1.25, -1.54], "Pt9": [1.35, 2.55, 1.97], "Pt5": [-1.36, 2.59, 1.95], "Pt4": [-2.91, 0.0, 1.98], "O219": [0.38, 2.5, -2.52]}}}, "electrons": {"HSE06": {"oxide_edges_nearest_the_defect_in_the_clean_stack_eV": {"valence": -3.09, "conduction": 2.59}, "those_edges_as_the_layer_of_defects_shifts_them_eV": {"valence": -2.91, "conduction": 2.78}, "peaks_that_it_adds_in_that_gap": "none found", "bader_electrons_gained_by_the_electrode": -0.9, "bader_charges": {"O249": -1.15, "Pt8": 0.25, "Hf238": 2.68, "Hf236": 2.77}, "their_changes_from_the_clean_stack": {"Pt8": 0.5, "Hf238": 0.05, "Hf236": 0.04}, "shift_of_the_oxide's_bands_eV_by_distance_from_that_interface": {"5 Å": 0.18, "8 Å": 0.16, "11 Å": 0.11, "14 Å": 0.07, "17 Å": 0.04}}, "LAK": {"oxide_edges_nearest_the_defect_in_the_clean_stack_eV": {"valence": -2.57, "conduction": 2.23}, "those_edges_as_the_layer_of_defects_shifts_them_eV": {"valence": -2.41, "conduction": 2.4}, "peaks_that_it_adds_in_that_gap": "none found", "bader_electrons_gained_by_the_electrode": -0.92, "bader_charges": {"O249": -1.17, "Pt8": 0.26, "Hf238": 2.68, "Hf236": 2.77}, "their_changes_from_the_clean_stack": {"Pt8": 0.5, "Hf238": 0.05, "Hf236": 0.04}, "shift_of_the_oxide's_bands_eV_by_distance_from_that_interface": {"5 Å": 0.16, "8 Å": 0.14, "11 Å": 0.1, "14 Å": 0.06, "17 Å": 0.03}}, "r²SCAN": {"oxide_edges_nearest_the_defect_in_the_clean_stack_eV": {"valence": -2.47, "conduction": 2.11}, "those_edges_as_the_layer_of_defects_shifts_them_eV": {"valence": -2.31, "conduction": 2.28}, "peaks_that_it_adds_in_that_gap": "none found", "bader_electrons_gained_by_the_electrode": -0.88, "bader_charges": {"O249": -1.13, "Pt8": 0.24, "Hf238": 2.63, "Hf236": 2.72}, "their_changes_from_the_clean_stack": {"Pt8": 0.5, "Hf238": 0.05, "Hf236": 0.04}, "spin_on_the_near_atoms_muB": 0.0, "shift_of_the_oxide's_bands_eV_by_distance_from_that_interface": {"5 Å": 0.15, "8 Å": 0.14, "11 Å": 0.1, "14 Å": 0.06, "17 Å": 0.03}}, "PBEsol": {"oxide_edges_nearest_the_defect_in_the_clean_stack_eV": {"valence": -2.19, "conduction": 1.79}, "those_edges_as_the_layer_of_defects_shifts_them_eV": {"valence": -2.04, "conduction": 1.94}, "peaks_that_it_adds_in_that_gap": "none found", "bader_electrons_gained_by_the_electrode": -0.82, "bader_charges": {"O249": -1.07, "Pt8": 0.22, "Hf238": 2.52, "Hf236": 2.61}, "their_changes_from_the_clean_stack": {"Pt8": 0.46, "Hf238": 0.06, "Hf236": 0.04}, "spin_on_the_near_atoms_muB": 0.0, "shift_of_the_oxide's_bands_eV_by_distance_from_that_interface": {"5 Å": 0.14, "8 Å": 0.12, "11 Å": 0.09, "14 Å": 0.05, "17 Å": 0.03}}}, "run_times": ["survey of an interstitial's places with the learned potential PET-MAD (249 atoms): 213 s on 16 vCPUs (AMD EPYC).", "search of the defect's forms with the learned potential PET-MAD (249 atoms): 374 s on 16 vCPUs (AMD EPYC).", "relaxation with r²SCAN, 4 runs (248 to 249 atoms): 144 to 480 s each on 16 vCPUs (AMD EPYC).", "single point with r²SCAN, 4 runs (248 to 249 atoms): 298 to 1,015 s each on 32 vCPUs (AMD EPYC).", "relaxations with a learned potential, and not DFT (249 atoms): 11 s on one shared H100.", "single point with HSE06, 3 runs (248 to 249 atoms): 98 to 614 s each on one H200.", "single point with LAK (248 atoms): 2,996 s on 32 vCPUs (AMD EPYC).", "single point with LAK, 2 runs (248 to 249 atoms): 590 to 764 s each on 16 vCPUs (AMD EPYC).", "single point with PBEsol, 2 runs (248 to 249 atoms): 451 to 596 s each on 32 vCPUs (AMD EPYC)."]}